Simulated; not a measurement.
{"formula": "ZrGeTe3Se", "space_group": "Cmc2_1", "property": "electronic permittivity and Born charges", "method": {"name": "HSE06 perturbation theory, with the ions held, on the structure from r²SCAN+rVV10", "program": "dft", "known_error": "In our tests of HSE06 on 19 crystals without moments, the electronic permittivity was typically 2% from the measured one, and at worst 35% too low."}, "notes": ["The structure's stability wasn't tested in HSE06.", "The values leave out spin–orbit coupling.", "The remaining notes are on the crystal's structure and ground state.", "Without spin–orbit coupling, a narrow gap in r²SCAN+rVV10 of a compound of Sb, Te, Hg or Tl can be too wide as well as too narrow."], "caution": "Some of these results are doubtful; see the notes after them.", "structure": {"cell": {"a": 3.949, "b": 16.82, "c": 10.538}, "sites": [["Zr", "4a", 0, 0.1559, 0], ["Ge", "4a", 0, 0.275, 0.1925], ["Te", "4a", 0, 0.1196, 0.7156], ["Te", "4a", 0, 0.3918, 0.7002], ["Te", "4a", 0, 0.4756, 0.4779], ["Se", "4a", 0, 0.2392, 0.4211]], "relaxed_in": "r²SCAN+rVV10", "starting_structure": "a calculated one from the Open Quantum Materials Database"}, "values": {"electronic_permittivity": null, "refractive_index": null, "principal_refractive_indices": null, "birefringence": null, "reflectance_below_the_gap": null, "electronic_polarisability_Å3_per_formula_unit": null, "electronic_permittivity_tensor": null, "born_charges_e": null}, "ground_state": {"method": "r²SCAN+rVV10", "program": "dft", "energy_above_hull_meV_per_atom": 6, "magnetic_order": "none"}, "notes_on_the_results": {"notes": ["Those differ slightly, which adds to the error of any difference between the runs, and can by itself fail a check.", "The numbers that follow are only as calculated, and are too unsure to count as results. The response to a field didn't converge with the k-points of our usual mesh, and no finer one was run.", "Electronic permittivity ε∞, with the ions held: 11.02 along a, 8.12 along b and 10.44 along c, with a mean of 9.86. Well below the gap and above the vibrations, the mean gives a refractive index of 3.140, and the birefringence is 0.469. Light that passes straight through the layers has indices of 3.230 and 3.319, which differ by 0.088.", "Born charges in e, as means over directions: Zr +2.43 (principal values +0.84, +2.60 and +3.84), Ge +2.24 (principal values +1.26, +2.36 and +3.08), Te1 −1.26 (principal values −2.00, −1.31 and −0.46), Te2 −1.00 (principal values −1.76, −0.94 and −0.29), Te3 −0.16 (principal values −1.31, −0.11 and +0.93), Se −2.25 (principal values −3.20, −2.67 and −0.88).", "Where the gap without exact exchange is narrow or closed, as it is here, HSE06's electronic permittivity can be far off."]}, "run_times": {"this_property": ["HSE06 single point (12 atoms, 24 k-points): 58 s on 16 vCPUs (Intel Xeon).", "HSE06 DFPT permittivity and Born charges with their ground state (12 atoms, 24 k-points): 24 min on 32 vCPUs (Intel Xeon).", "r²SCAN DFPT permittivity and Born charges with their ground state (12 atoms, 24 k-points): 2.4 min on 16 vCPUs (Intel Xeon).", "r²SCAN DFPT permittivity and Born charges with their ground state (12 atoms, 120 k-points, further k-points of its own for the field's response): 2.3 min on 16 vCPUs (Intel Xeon).", "Together these used 14 vCPU-hours."]}}